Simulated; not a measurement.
{"formula": "Sr2CrSbO6", "space_group": "C2/m", "property": "quasiparticle band gap", "method": {"name": "G₀W₀ from r²SCAN, without phonons or spin–orbit coupling, but for the values that name the coupling", "program": "VASP 6.6.1", "known_error": "In our tests on 16 magnetic insulators of 3d metals, G₀W₀ from r²SCAN missed the measured gap, mostly an optical one, by 0.35 eV on average and by 1.1 at worst, and was usually too narrow."}, "notes": ["The d orbitals of Cr are filled as in the ground state, but neither r²SCAN nor G₀W₀ has a U.", "Whether the gap is direct is judged in the zone of the magnetic cell, which is twice as large as the crystal's primitive cell and folds its bands.", "Excitations within a partly filled d shell can absorb light far below this gap.", "VASP gives the quasiparticle levels, in the ground state's magnetic order, and our own scripts extrapolate them in k-points and basis and interpolate them between k-points.", "The remaining notes are on the crystal's structure and ground state.", "r²SCAN+U can choose the wrong magnetic order, or give one to a crystal that really has none."], "caution": "Some of these results are doubtful; see the notes after them.", "values": {"band_gap_eV": 3.43, "gap_type": "direct, or nearly so", "least_direct_gap_eV": 3.43, "numerical_error_eV": 0.18, "band_gap_with_spin_orbit_eV": 3.43, "band_gap_in_r²SCAN_eV": 1.69, "quasiparticle_weight_at_valence_top": 0.72, "quasiparticle_weight_at_conduction_bottom": 0.75}, "structure": {"cell": {"a": 9.649, "b": 5.564, "c": 5.608, "beta": 125.55}, "sites": [["Sr", "4i", 0.2503, 0, 0.7477], ["Cr", "2a", 0, 0, 0], ["Sb", "2d", 0, 0.5, 0.5], ["O", "4i", 0.2514, 0, 0.1993], ["O", "8j", 0.0275, 0.251, 0.2793]], "relaxed_in": "r²SCAN+U (U = 1 eV on Cr)", "starting_structure": "a calculated one from the Materials Project"}, "ground_state": {"method": "r²SCAN+U", "program": "our DFT code", "energy_above_hull_meV_per_atom": 0, "band_gap_eV": 2.07, "band_gap_with_spin_orbit_eV": 2.07, "magnetic_order": "antiferromagnetic"}, "notes_on_the_results": {"notes": ["Other k-points, in another valley or along a flat band, lie so near an edge in energy that whether the gap is direct is too close to tell.", "By their charge within the atoms' spheres, the states at the top are 61% Cr d and 27% O p, and those at the bottom 59% Cr d, 14% Sb s and 10% O p. In these runs r²SCAN's own gap is 1.69 eV. The electrons' permittivity ε∞, in the RPA on r²SCAN's orbitals, is 4.2 on the finest mesh. The quasiparticles' weights Z are 0.72 at the top and 0.75 at the bottom.", "Convergence: meshes of 2 and 8 k-points, with the screening and the empty bands cut off at 100 eV, put the two edge states 3.59 eV apart. Extrapolating the mesh changes that by +0.01 eV, and extrapolating the basis by −0.18 eV. These steps are numerical, and only their sum is G₀W₀'s gap. The basis's effect was found on a coarse mesh, in the chemical cell with parallel spins, with cutoffs of up to 400 eV, and carried to these states by a fit on their orbitals. The gap's numerical error is about ±0.18 eV, mostly from the basis.", "With spin–orbit coupling and the spins along c, the gap is 3.43 eV. The shifts are those of like states in PBEsol+U, at the edges' k-points and others near them in energy. They are found in a fixed potential, so any reordering of the d orbitals is left out. Self-consistent r²SCAN+U was tried first, but didn't finish, or didn't reach this state or find its like levels."]}, "run_times": {"this_property": ["VASP, G₀W₀@r²SCAN quasiparticle energies with ground states in r²SCAN+U and r²SCAN, 4 runs (spin-polarised): from 2.1 min (10 atoms, 4 k-points, 320 bands, 100 eV screening cutoff) to 27 min (20 atoms, 2×2×2 k-mesh, 656 bands, 100 eV screening cutoff) on 16 vCPUs, summing to 48 min.", "VASP, G₀W₀@r²SCAN quasiparticle energies with ground states in r²SCAN+U and r²SCAN (10 atoms, 4 k-points, 2,272 bands, 400 eV screening cutoff, spin-polarised): 42 min on 32 vCPUs (AMD EPYC).", "VASP, r²SCAN+U band energies with and without spin–orbit coupling, including ground states in r²SCAN+U and r²SCAN, with its SCF unconverged (20 atoms, 2 k-points, spin-polarised): 30 min on 16 vCPUs (AMD EPYC).", "VASP, PBEsol+U band energies with and without spin–orbit coupling, including ground states in r²SCAN+U, r²SCAN and PBEsol+U (20 atoms, 2 k-points, spin-polarised): 4.8 min on 16 vCPUs (AMD EPYC).", "Together these used 44 vCPU-hours."]}}